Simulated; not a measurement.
{"formula": "La2Pt4CuSb3", "space_group": "P-4m2", "property": "relaxed structure and formation energy", "method": {"name": "r²SCAN", "program": "our DFT code", "known_error": "On compounds other than oxides and halides in our tests, it missed measured formation enthalpies by 0.06 eV per atom and volumes by 1.6% on average. Its competing phases and elements may have used any of our builds. Put on one zero, their energies agreed within 0.13 meV per atom in nine of ten, but about one magnetic run in fifty ended in another state."}, "notes": ["A learned potential took the relaxation's first steps, and DFT finished it. No distortion of lower symmetry was looked for, except any that an order of spins or orbitals brings, so the crystal may be unstable against one.", "The values with spin–orbit coupling rest on a further run, with no atom moved. All the others leave it out. In our tests on six compounds, our DFT code and VASP differed by 0.01 eV per atom on average in the coupling's effect on the formation energy.", "The hull is built from a list of measured and predicted phases of these elements, in the same method. Most of those were relaxed by a learned potential and then loosely by DFT, which in a few left the potential's cell as it was.", "In our tests the cohesive energies of 22 transition metals missed by 0.4 eV per atom on average, and a compound carries its elements' errors in proportion.", "The states at the Fermi level are averaged over about 0.1 eV.", "A label such as Pt1 counts that element's sites, in the structure's order.", "The formation energy is relative to double hcp La, fcc Pt, fcc Cu and rhombohedral Sb.", "Our list of phases has no other structure of this formula, so none was compared."], "values": {"formation_energy_eV_per_atom": -0.934, "energy_above_hull_meV_per_atom": 21, "cohesive_energy_eV_per_atom": 5.15, "band_gap_eV": 0.0, "states_at_fermi_level_per_eV_per_atom": 0.39, "unenhanced_sommerfeld_coefficient_mJ_per_K2_per_mol_of_atoms": 0.91, "density_g_per_cm3": 11.36, "volume_Å3_per_atom": 21.73, "magnetic_order": "none", "formation_energy_with_spin_orbit_eV_per_atom": -0.906, "band_gap_with_spin_orbit_eV": 0.0, "states_at_fermi_level_with_spin_orbit_per_eV_per_atom": 0.39, "dimensions_of_bonding": 3, "is_polar": false, "nearest_neighbours_Å": {"Pt–Sb": 2.58, "Pt–Cu": 2.59, "La–Pt": 3.45}, "neighbours": {"La": "8 Pt (4 at 3.45 and 4 at 3.53 Å), 6 Sb at 3.46 Å and 2 Cu at 3.46 Å [1 more Sb at 3.95 Å]", "Pt1 and Pt2": "4 Sb at 2.67 Å, 4 Pt at 3.24 Å and 4 La at 3.45 Å", "Pt3": "3 Sb (1 at 2.58 and 2 at 2.59 Å), 2 Cu at 2.59 Å and 4 La at 3.53 Å", "Cu": "4 Pt at 2.59 Å, 4 Sb at 3.24 Å and 4 La at 3.46 Å", "Sb1": "4 Pt at 2.59 Å, 4 Cu at 3.24 Å and 4 La at 3.46 Å", "Sb2": "5 Pt (1 at 2.58 and 4 at 2.67 Å) and 4 La at 3.46 Å [1 more La at 3.95 Å]"}, "lowest_mixture_of_other_formulas": [{"formula": "LaPtSb", "space_group": "P6_3mc", "share_of_atoms": 0.433, "formation_energy_eV_per_atom": -1.339, "structure_is_by_analogy": true}, {"formula": "LaPt3Cu2", "space_group": "P6/mmm", "share_of_atoms": 0.3, "formation_energy_eV_per_atom": -0.747, "structure_is_by_analogy": true}, {"formula": "PtSb2", "space_group": "Pa-3", "share_of_atoms": 0.233, "formation_energy_eV_per_atom": -0.53, "structure_is_from": "the Materials Project"}, {"formula": "LaPt5", "space_group": "P6/mmm", "share_of_atoms": 0.033, "formation_energy_eV_per_atom": -0.83, "structure_is_from": "the Materials Project"}], "energy_above_that_mixture_meV_per_atom": 21}, "structure": {"cell": {"a": 4.586, "c": 10.332}, "sites": [["La", "2g", 0, 0.5, 0.2491], ["Pt", "1a", 0, 0, 0], ["Pt", "1b", 0.5, 0.5, 0], ["Pt", "2g", 0, 0.5, 0.6169], ["Cu", "1c", 0.5, 0.5, 0.5], ["Sb", "1d", 0, 0, 0.5], ["Sb", "2g", 0, 0.5, 0.8671]], "relaxed_in": "r²SCAN", "before_relaxation": {"source": "a calculated one from the Alexandria database", "space_group": "P-4m2", "cell": {"a": 4.606, "c": 10.42}, "sites": [["La", "2g", 0, 0.5, 0.2494], ["Pt", "1a", 0, 0, 0], ["Pt", "1b", 0.5, 0.5, 0], ["Pt", "2g", 0, 0.5, 0.6178], ["Cu", "1c", 0.5, 0.5, 0.5], ["Sb", "1d", 0, 0, 0.5], ["Sb", "2g", 0, 0.5, 0.8664]]}}, "notes_on_the_results": {"notes": ["No lower state came from starting with parallel or opposed spins."]}, "run_times": {"relaxation_and_ground_state": ["The learned potential PET-MAD, first guess at the structure, which DFT may not use (10 atoms): 12 s on 4 vCPUs (AMD EPYC).", "Our DFT code, r²SCAN single point, 11 runs: from 16 s (10 atoms, 144 k-points, light settings) to 53 s (20 atoms, 72 k-points, spin-polarised, light settings) on 4 vCPUs (AMD EPYC), summing to 4.9 min.", "Our DFT code, r²SCAN single point (20 atoms, 72 k-points, spin-polarised, light settings): 36 s on 16 vCPUs (AMD EPYC).", "Our DFT code, r²SCAN relaxation (10 atoms, 192 k-points, 5 steps): 15 s on 16 vCPUs (AMD EPYC).", "Our DFT code, r²SCAN single point with band energies (10 atoms, 196 k-points, bands at 121 k-points): 13 s on 16 vCPUs (AMD EPYC).", "Our DFT code, r²SCAN single point with density of states (10 atoms, 147 k-points, 1,176-point k-mesh for the density of states): 16 s on 16 vCPUs (AMD EPYC).", "Our DFT code, r²SCAN+SOC single point with density of states (10 atoms, 147 k-points, 1,176-point k-mesh for the density of states): 52 s on 16 vCPUs (AMD EPYC).", "Together these used 56 vCPU-minutes."]}}